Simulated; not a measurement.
{"series": "Core levels of the products of the adsorption of the compounds MCl4 on bare cubic TaN(100), distorted", "what_changes": "the central atom M", "about": "These values are gathered from the members' own records, and the series may have further members that aren't given here. A pair of members is compared in the methods that have both. The methods disagree on it if two put it in opposite orders, each by more than any stated margin, and it's otherwise too close to tell if one is within that margin. Signs are counted likewise. A percentage is null where the mean size is within the margin. Agreement between methods doesn't show that they're right.", "quantities": [{"quantity": "shift of the named atom's line from the free molecule's, in eV", "methods_and_checks": ["Plane-wave PAW DFT in VASP 6.6.1, as the difference of total energies with and without a core hole, corrected on a surface for the hole's periodic images. Each functional takes the same structure, which r²SCAN+rVV10 in our DFT code relaxed, mostly from a learned potential's proposal. Each element's binding energies are tied to one measured line, so the functionals' agreement on their size shows little, and it's their changes between members that test them. The runs have a frozen core, and on our test molecules r²SCAN's 2p shifts of Al, Si, P and S were on average 6 to 7% larger than all-electron PySCF's, by up to 0.6 eV, and some metals' were off by as large a share or more. A small shift whose initial- and final-state parts nearly cancel can be off by a larger one. A member with unlike atoms of an element gives the sort that its note names. Unless the quantity names an element, that atom can be of another element from one member to the next, as the one that binds comes first. Outside metals each face has its own zero, its vacuum level, so a change of binding energy between faces includes that of their potentials, and spectra wouldn't show it as it stands. Members can differ in their site and coverage, and their own records have the known errors."], "members": [{"member": "SiCl4", "note": "2p3/2 of Si, bonded to N of the surface; counted from free SiCl4's Si bonded to 4 Cl; its own record has a doubt; its sort is unchecked against measurements. Here the slab is probably too thin or too distorted, so Ta's lines may be off by 0.8 eV, which can be most of a shift, and others are less sure.", "r²SCAN": -5.66, "RPBE": -5.5, "PBEsol": -5.24}, {"member": "GeCl4", "note": "3d5/2 of Ge in Cl2Ge, bonded to 2 Cl, and to Ta of the surface; counted from free GeCl4's Ge bonded to 4 Cl; its own record has a doubt; its sort is unchecked against measurements. Here the slab is probably too thin or too distorted, so Ta's lines may be off by 0.8 eV, which can be most of a shift, and others are less sure.", "r²SCAN": -6.64, "RPBE": -6.46, "PBEsol": -6.22}, {"member": "SnCl4", "note": "3d5/2 of Sn in ClSn, bonded to Cl, and to Ta of the surface; counted from free SnCl4's Sn bonded to 4 Cl; its own record has a doubt; its sort is unchecked against measurements. Here the slab is probably too thin or too distorted, so Ta's lines may be off by 0.8 eV, which can be most of a shift, and others are less sure.", "r²SCAN": -6.05, "RPBE": -5.93, "PBEsol": -5.73}], "agreement": {"margin": 0.1, "all methods": {"on_each_member's_sign": {"agree": 3, "disagree": 0}, "on_each_pair's_order": {"agree": 3, "disagree": 0}}, "RPBE against r²SCAN": {"on_each_member's_sign": {"agree": 3, "disagree": 0}, "on_each_pair's_order": {"agree": 3, "disagree": 0}, "mean_difference": 0.153, "mean_absolute_difference_as_percent_of_the_mean_size": 2.5, "mean_absolute_difference_in_changes_between_members_as_percent_of_their_mean_size": 6.1}, "PBEsol against r²SCAN": {"on_each_member's_sign": {"agree": 3, "disagree": 0}, "on_each_pair's_order": {"agree": 3, "disagree": 0}, "mean_difference": 0.387, "mean_absolute_difference_as_percent_of_the_mean_size": 6.3, "mean_absolute_difference_in_changes_between_members_as_percent_of_their_mean_size": 10.2}}}, {"quantity": "Cl 2p3/2 binding energy from the Fermi level, in eV", "methods_and_checks": ["Plane-wave PAW DFT in VASP 6.6.1, as the difference of total energies with and without a core hole, corrected on a surface for the hole's periodic images. Each functional takes the same structure, which r²SCAN+rVV10 in our DFT code relaxed, mostly from a learned potential's proposal. Each element's binding energies are tied to one measured line, so the functionals' agreement on their size shows little, and it's their changes between members that test them. The runs have a frozen core, and on our test molecules r²SCAN's 2p shifts of Al, Si, P and S were on average 6 to 7% larger than all-electron PySCF's, by up to 0.6 eV, and some metals' were off by as large a share or more. A small shift whose initial- and final-state parts nearly cancel can be off by a larger one. A member with unlike atoms of an element gives the sort that its note names. Unless the quantity names an element, that atom can be of another element from one member to the next, as the one that binds comes first. Outside metals each face has its own zero, its vacuum level, so a change of binding energy between faces includes that of their potentials, and spectra wouldn't show it as it stands. Members can differ in their site and coverage, and their own records have the known errors."], "members": [{"member": "SiCl4", "note": "2p3/2 of Cl, bonded to Ta of the surface; its own record has a doubt; its sort is unchecked against measurements. Here the slab is probably too thin or too distorted, so Ta's lines may be off by 0.8 eV, which can be most of a shift, and others are less sure.", "r²SCAN": 198.85, "RPBE": 198.87, "PBEsol": 198.86}, {"member": "GeCl4", "note": "2p3/2 of Cl, bonded to Ta of the surface; its own record has a doubt; its sort is unchecked against measurements. Here the slab is probably too thin or too distorted, so Ta's lines may be off by 0.8 eV, which can be most of a shift, and others are less sure.", "r²SCAN": 198.36, "RPBE": 198.39, "PBEsol": 198.36}, {"member": "SnCl4", "note": "2p3/2 of Cl, bonded to Ta of the surface; its own record has a doubt; its sort is unchecked against measurements. Here the slab is probably too thin or too distorted, so Ta's lines may be off by 0.8 eV, which can be most of a shift, and others are less sure.", "r²SCAN": 198.55, "RPBE": 198.57, "PBEsol": 198.55}], "agreement": {"margin": 0.1, "all methods": {"on_each_member's_sign": {"agree": 3, "disagree": 0}, "on_each_pair's_order": {"agree": 3, "disagree": 0}}, "RPBE against r²SCAN": {"on_each_member's_sign": {"agree": 3, "disagree": 0}, "on_each_pair's_order": {"agree": 3, "disagree": 0}, "mean_difference": 0.0233, "mean_absolute_difference_as_percent_of_the_mean_size": 0.0, "mean_absolute_difference_in_changes_between_members_as_percent_of_their_mean_size": 2.0}, "PBEsol against r²SCAN": {"on_each_member's_sign": {"agree": 3, "disagree": 0}, "on_each_pair's_order": {"agree": 3, "disagree": 0}, "mean_difference": 0.00333, "mean_absolute_difference_as_percent_of_the_mean_size": 0.0, "mean_absolute_difference_in_changes_between_members_as_percent_of_their_mean_size": 2.0}}}, {"quantity": "shift from the substrate's own line, of a surface atom that the species has changed, in eV", "methods_and_checks": ["Plane-wave PAW DFT in VASP 6.6.1, as the difference of total energies with and without a core hole, corrected on a surface for the hole's periodic images. Each functional takes the same structure, which r²SCAN+rVV10 in our DFT code relaxed, mostly from a learned potential's proposal. Each element's binding energies are tied to one measured line, so the functionals' agreement on their size shows little, and it's their changes between members that test them. The runs have a frozen core, and on our test molecules r²SCAN's 2p shifts of Al, Si, P and S were on average 6 to 7% larger than all-electron PySCF's, by up to 0.6 eV, and some metals' were off by as large a share or more. A small shift whose initial- and final-state parts nearly cancel can be off by a larger one. A member with unlike atoms of an element gives the sort that its note names. Unless the quantity names an element, that atom can be of another element from one member to the next, as the one that binds comes first. Outside metals each face has its own zero, its vacuum level, so a change of binding energy between faces includes that of their potentials, and spectra wouldn't show it as it stands. Members can differ in their site and coverage, and their own records have the known errors."], "members": [{"member": "SiCl4", "note": "4f7/2 of surface Ta bonded to 5 N, and to Cl of the species; its own record has a doubt; its sort is unchecked against measurements. Here the slab is probably too thin or too distorted, so Ta's lines may be off by 0.8 eV, which can be most of a shift, and others are less sure.", "r²SCAN": -0.05, "RPBE": -0.11, "PBEsol": -0.12}, {"member": "GeCl4", "note": "4f7/2 of surface Ta bonded to 5 N, and to Cl of the species; its own record has a doubt; its sort is unchecked against measurements. Here the slab is probably too thin or too distorted, so Ta's lines may be off by 0.8 eV, which can be most of a shift, and others are less sure.", "r²SCAN": 0.07, "RPBE": 0.01, "PBEsol": -0.01}, {"member": "SnCl4", "note": "4f7/2 of surface Ta bonded to 5 N, and to Cl of the species; its own record has a doubt; its sort is unchecked against measurements. Here the slab is probably too thin or too distorted, so Ta's lines may be off by 0.8 eV, which can be most of a shift, and others are less sure.", "r²SCAN": 0.04, "RPBE": -0.01, "PBEsol": -0.03}], "agreement": {"margin": 0.1, "all methods": {"on_each_member's_sign": {"agree": 0, "disagree": 0, "too_close_to_tell": 3}, "on_each_pair's_order": {"agree": 1, "disagree": 0, "too_close_to_tell": 2}}, "RPBE against r²SCAN": {"on_each_member's_sign": {"agree": 0, "disagree": 0, "too_close_to_tell": 3}, "on_each_pair's_order": {"agree": 1, "disagree": 0, "too_close_to_tell": 2}, "mean_difference": -0.0567, "mean_absolute_difference_as_percent_of_the_mean_size": null, "mean_absolute_difference_in_changes_between_members_as_percent_of_their_mean_size": null}, "PBEsol against r²SCAN": {"on_each_member's_sign": {"agree": 0, "disagree": 0, "too_close_to_tell": 3}, "on_each_pair's_order": {"agree": 1, "disagree": 0, "too_close_to_tell": 2}, "mean_difference": -0.0733, "mean_absolute_difference_as_percent_of_the_mean_size": null, "mean_absolute_difference_in_changes_between_members_as_percent_of_their_mean_size": null}}}]}